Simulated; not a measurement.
{"formula": "La2PtCu3Al4", "space_group": "P-4m2", "property": "plasma frequency and Fermi velocity", "method": {"name": "r²SCAN", "program": "The DFT code and BoltzTraP2 26.3.1", "known_error": "In our tests on 28 metals, its plasma frequencies missed the measured ones by 13% in the median and were mostly too high, most of all in the magnets Fe and FeSn, at 1.7 and 2.6 times the measured."}, "notes": ["BoltzTraP2 interpolated the bands from 1768 irreducible k-points. The sums over the Fermi surface are at 300 K, without spin–orbit coupling. The plasma frequency is Drude's, unscreened. All electrons are taken to have one mean free path λ, which isn't calculated. Correlations that make electrons heavier are left out."], "structure": {"cell": {"a": 4.285, "c": 10.285}, "sites": [["La", "2g", 0, 0.5, 0.2497], ["Pt", "1a", 0, 0, 0], ["Cu", "1b", 0.5, 0.5, 0], ["Cu", "2g", 0, 0.5, 0.6293], ["Al", "1c", 0.5, 0.5, 0.5], ["Al", "1d", 0, 0, 0.5], ["Al", "2g", 0, 0.5, 0.8746]], "relaxed_in": "r²SCAN", "starting_structure": "a calculated one from the Alexandria database"}, "values": {"plasma_frequency_eV": 4.25, "rms_fermi_velocity_1e5_m_per_s": 4.4, "resistivity_times_mean_free_path_1e-16_ohm_m2": 12.8, "lowest_plasma_frequency_eV": 3.22, "highest_plasma_frequency_eV": 4.69, "resistivity_times_mean_free_path_along_best_axis_1e-16_ohm_m2": 10.7, "resistivity_times_mean_free_path_along_worst_axis_1e-16_ohm_m2": 21.2}, "ground_state": {"method": "r²SCAN", "program": "dft", "energy_above_hull_meV_per_atom": 57, "magnetic_order": "none"}, "notes_on_the_results": {"notes": ["The plasma frequency is 4.69 eV in the ab plane and 3.22 along c, with a root mean square of 4.25. On their own k-mesh, these sums have 0.68 states per eV and atom at the Fermi level.", "The resistivity times λ is 10.7 × 10⁻¹⁶ Ω m² in the ab plane and 21.2 along c, with a harmonic mean of 12.8."]}, "run_times": {"this_property": ["r²SCAN single point with band energies (10 atoms, 256 k-points, bands at 50 k-points): 25 s on 4 vCPUs (AMD EPYC).", "r²SCAN single point with band energies, 9 runs (10 atoms, 256 k-points): from 15 s (bands at 126 k-points) to 31 s (bands at 320 k-points) on 16 vCPUs, summing to 3.6 min.", "BoltzTraP2, band interpolation and Boltzmann transport, 5 runs (10 atoms, 8 bands): from 4 s (50 irreducible k-points) to 24 s (1,768 irreducible k-points) on 4 vCPUs (AMD EPYC), summing to 44 s.", "Together these used 62 vCPU-minutes."]}}